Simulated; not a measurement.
{"formula": "CsLiUP2S8", "space_group": "R-3c", "property": "Bader charges", "method": {"name": "r²SCAN+rVV10, with Bader's analysis of the density", "program": "our DFT code", "known_error": "In our tests on over 100 crystals, our DFT code's and VASP's mean charges of an element differed by 0.01 e in the median, and by about 0.3 e at most, in perchlorates, where our DFT code's match a calculation with all the electrons."}, "notes": ["Sites are numbered by element in the order of the structure's list, and are given only where an element's atoms differ by 0.05 e or more.", "A Bader charge is not an oxidation state: in a salt it's usually smaller, and in an alloy it also counts how the atoms share the space.", "Our own script averages the atoms' charges, and gives any maximum of the density on a bond between two like atoms of a non-metal or metalloid to those atoms.", "The values leave out spin–orbit coupling.", "The remaining notes are on the crystal's structure and ground state.", "A partly filled 5f shell has several states in r²SCAN, and a calculation can end in one that is up to 0.1 eV per atom above the lowest, with another gap and another ranking of the magnetic orders.", "The ground state's moments on uranium are the spins alone, without the orbital moments that spin–orbit coupling brings. The real moments on uranium, and their order, may be quite different, or they may vanish.", "r²SCAN puts the filled 5f levels of uranium too high and the empty ones too low, so the real gap may be much wider than r²SCAN's.", "With spin–orbit coupling a gap in r²SCAN+rVV10 is usually too narrow, so it needn't be nearer the real one than the gap without.", "r²SCAN+rVV10 can choose the wrong magnetic order, or give one to a crystal that really has none."], "caution": "The crystal's structure or ground state is in some doubt; see the notes after the results.", "values": {"mean_charges_e": {"Cs": 0.87, "Li": 0.91, "U": 2.16, "P": 1.66, "S": -0.91}, "charges_of_unlike_sites_e": {"S1": -0.87, "S2": -0.92, "S3": -0.93, "S4": -0.91}, "mean_basin_volumes_Å3": {"Cs": 41.8, "Li": 4.0, "U": 19.2, "P": 9.7, "S": 29.9}}, "structure": {"cell": {"a": 15.242, "c": 28.972}, "sites": [["Cs", "6a", 0, 0, 0.25], ["Cs", "12c", 0, 0, 0.075], ["Li", "18e", 0.3677, 0, 0.25], ["U", "18e", 0.6649, 0, 0.25], ["P", "36f", 0.0401, 0.5122, 0.8372], ["S", "36f", 0.0003, 0.186, 0.1477], ["S", "36f", 0.0095, 0.4852, 0.906], ["S", "36f", 0.0058, 0.2497, 0.6632], ["S", "36f", 0.0878, 0.5159, 0.7019]], "relaxed_in": "r²SCAN+rVV10", "starting_structure": "a calculated one from the Materials Project"}, "ground_state": {"method": "r²SCAN+rVV10", "program": "our DFT code", "energy_above_hull_meV_per_atom": 0, "magnetic_order": "antiferromagnetic", "kind_of_order_is_decided_in_this_method": false}, "notes_on_the_results": {"notes": ["The remaining notes are on the crystal's structure and ground state.", "The magnetic order is undecided, since a search that included doubled cells couldn't be completed, and an order in one may lie lower. Within the cell too, the lowest states are too close to rank with confidence.", "Against the structure on which the magnetic orders were first compared, the lowest one's relaxation shifts atoms by up to 0.10 Å.", "The ground state's band edges weren't searched for again with spin–orbit coupling, so its gap with that may be too wide."]}, "run_times": {"this_property": ["Our DFT code, r²SCAN+rVV10 single point with Bader charges, with its SCF unconverged (78 atoms, 3×3×3 k-mesh, spin-polarised): 56 min on 16 vCPUs (AMD EPYC).", "Our DFT code, r²SCAN+rVV10 single point with Bader charges (78 atoms, 3×3×3 k-mesh, spin-polarised): 67 min on 32 vCPUs (Intel Xeon).", "Together these used 51 vCPU-hours."]}}